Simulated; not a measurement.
{"formula": "La5AgIn4", "space_group": "P4/mmm", "property": "electric field gradients and quadrupole couplings", "method": {"name": "r²SCAN", "program": "dft", "known_error": "In our tests on 74 crystals, none a known magnet or with a U, 83 quadrupole couplings lay typically 10% from the measured ones, but small ones can be far off, and in four salts with nearly degenerate d orbitals Fe's Mössbauer splittings were mostly 1.6 to 3 times too large."}, "notes": ["The gradients are for atoms at rest. Vzz is the tensor's principal value of largest size. A coupling is the size of eQVzz/h, for the isotope's tabulated quadrupole moment Q (Stone, IAEA, INDC(NDS)-0833, 2021). A site's number counts its element's sites in the structure's order.", "Spin–orbit coupling is left out, which can move the gradients at and beside In. In our tests it moved some heavy elements' by next to nothing, and Bi's in Bi₂Se₃ by over half.", "At La1, La2, La3 and Ag, a coarser mesh of k-points may change the gradient by up to a quarter, or by 0.04 × 10²¹ V/m² where it is small.", "The gradients are those of the magnetic state, whose order, uneven filling of the orbitals or slight distortion can give a site a gradient or an asymmetry that the structure's symmetry forbids. Where it makes a site's atoms differ, the largest is given. An NQR line leaves out the hyperfine field of that order, which would split it."], "caution": "The crystal's structure or ground state is in some doubt; see the notes after the results.", "structure": {"cell": {"a": 3.754, "c": 21.474}, "sites": [["La", "1a", 0, 0, 0], ["La", "2g", 0, 0, 0.2044], ["La", "2g", 0, 0, 0.4074], ["Ag", "1d", 0.5, 0.5, 0.5], ["In", "2h", 0.5, 0.5, 0.1027], ["In", "2h", 0.5, 0.5, 0.3085]], "relaxed_in": "r²SCAN", "starting_structure": "a calculated one from the Alexandria database"}, "values": {"sites": {"La1": {"Vzz_1e21_V_per_m2": -4.87, "asymmetry": 0.0, "isotope": "139La", "quadrupole_coupling_size_MHz": 24.3, "highest_NQR_line_MHz": 5.2}, "La2": {"Vzz_1e21_V_per_m2": -5.62, "asymmetry": 0.0, "isotope": "139La", "quadrupole_coupling_size_MHz": 28.0, "highest_NQR_line_MHz": 6.0}, "La3": {"Vzz_1e21_V_per_m2": -3.64, "asymmetry": 0.0, "isotope": "139La", "quadrupole_coupling_size_MHz": 18.1, "highest_NQR_line_MHz": 3.89}, "Ag": {"Vzz_1e21_V_per_m2": 2.62, "asymmetry": 0.0}, "In1": {"Vzz_1e21_V_per_m2": -9.4, "asymmetry": 0.0, "Vzz_axis": "along c", "isotope": "115In", "quadrupole_coupling_size_MHz": 175, "highest_NQR_line_MHz": 29.2}, "In2": {"Vzz_1e21_V_per_m2": -10.5, "asymmetry": 0.0, "Vzz_axis": "along c", "isotope": "115In", "quadrupole_coupling_size_MHz": 197, "highest_NQR_line_MHz": 32.8}}}, "ground_state": {"method": "r²SCAN", "program": "dft", "energy_above_hull_meV_per_atom": 20, "magnetic_order": "ferrimagnetic", "kind_of_order_is_decided_in_this_method": false}, "notes_on_the_results": {"notes": ["By Löwdin's projections, In1's p orbital along the axis of Vzz holds 0.81 electrons, and the two across it 0.68 each on average; In2's p orbital along the axis of Vzz holds 0.84 electrons, and the two across it 0.68 each on average. These counts move charge from anions to cations, so they compare only between sites with like neighbours, and to about 0.03 electron. In our tests an imbalance of under 0.2 electron followed the gradient poorly.", "The remaining notes are on the crystal's structure and ground state.", "The magnetic order is undecided, since the lowest states are too close to rank with confidence. DFT often gives a metal weak moments that the real one lacks, so this one's may not be real."]}, "run_times": {"this_property": ["r²SCAN single point with electric field gradients, 2 runs (10 atoms, spin-polarised): 53 s (576 k-points) and 1.9 min (1,296 k-points) on 16 vCPUs (AMD EPYC).", "r²SCAN single point (10 atoms, 507 k-points, spin-polarised): 48 s on 16 vCPUs (AMD EPYC).", "Together these used 58 vCPU-minutes."]}}